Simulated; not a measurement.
{"formula": "OsO2", "space_group": "P4_2/mnm", "property": "relaxed structure and ground state", "method": {"name": "r²SCAN", "program": "VASP 6.6.1", "in_general": "The crystal is relaxed with density functional theory in VASP, a plane-wave PAW code, using r²SCAN, a meta-GGA functional, with spin. DFT starts from a learned potential's guess (PET-MAD or PET-OMat) where that lies near the starting structure, and from the starting structure too where the guess goes far. A few collinear magnetic orders are tried wherever a moment survives, and the relaxation keeps the starting symmetry unless such an order lowers it. All this is at 0 K, for perfectly ordered crystals, without zero-point energy, spin–orbit coupling, a Hubbard U or long-range dispersion forces. VASP gives the energies, forces and stresses, and our own optimiser moves the atoms and the cell, with the stress corrected for the finite cutoff.", "caveats": ["The ground state's runs didn't search the filling of the open d or f shell, so a state of lower energy, perhaps with a gap, may have been missed."]}, "values": {"volume_Å3_per_atom": 10.7, "density_g_per_cm3": 11.49, "formation_energy_eV_per_atom": -1.058, "cohesive_energy_eV_per_atom": 5.61, "band_gap_eV": 0.0, "magnetic_order": "antiferromagnetic", "net_spin_moment_μB_per_formula_unit": 0.0, "largest_atomic_spin_moment_μB": 0.45}, "structure": {"cell": {"a": 4.484, "c": 3.195}, "sites": [["Os", "2a", 0, 0, 0], ["O", "4f", 0.3069, 0.3069, 0]], "relaxed_in": "r²SCAN", "starting_structure": "a measured one from the Crystallography Open Database", "before_relaxation": {"space_group": "P4_2/mnm", "cell": {"a": 4.5, "c": 3.184}, "sites": [["Os", "2a", 0, 0, 0], ["O", "4f", 0.3081, 0.3081, 0]]}}, "measured": ["Measured at an unlisted temperature: a = 4.500 Å and c = 3.184 Å (Baur and Khan, Acta Crystallographica B, 1971; COD 9007542). The relaxed volume is 0.4% smaller. In the measured cell, the relaxed fractional coordinates put every atom within 0.01 Å of its measured place."], "notes_on_the_results": {"notes": ["Relaxed OsO₂: space group P4_2/mnm, 6 atoms in the primitive cell, 10.70 Å³ per atom, 11.49 g/cm³", "Neighbours: Os has 6 O (2 at 1.95 and 4 at 2.01 Å) [OsO₆ octahedron, angles 75 to 105°]. O has 3 Os (1 at 1.95 and 2 at 2.01 Å). The shortest Os–Os distance is 3.19 Å.", "Formation energy: −1.058 eV per atom, from hcp Os (space group P6_3/mmc) and O₂ molecules.", "Cohesive energy: 5.61 eV per atom, from free atoms. The elements' own are Os 8.04, O 2.81. These all leave out spin–orbit coupling, which usually lowers a free atom's energy more than a bound one's, and so would probably lower the crystal's cohesive energy.", "Magnetism: antiferromagnetic, with no net moment. Spins are parallel out to 3.19 Å, and opposed in all of the Os–Os pairs at 3.55 Å and in none at 4.48 Å. The spins form alternating (100) layers, 2.2 Å apart. The moments within atomic spheres, whose radii are about 0.4 of each atom's shortest bond and so grow with it, are Os ±0.45 μB.", "This is the lowest state found from nine collinear starts. On the structure relaxed from parallel spins, rougher runs with fewer k-points give the states these energies in meV per Os, by the share of Os–Os pairs that are opposed: this order (none at 3.20 Å, all at 3.54 Å and none at 4.47 Å), −6.9; no moments, 0; all at 3.20 Å, half at 3.54 Å and half at 4.47 Å (0.3 μB on Os), +1.5. With each relaxed and with the full k-points, this state lies 5.4 meV per Os below the state without moments.", "Band gap (r²SCAN): none, so it is a metal. The density of states at the Fermi level, averaged over about 0.1 eV, is 0.32 per eV per atom."]}, "run_times": {"this_calculation": ["VASP, r²SCAN single point, 12 runs: from 32 s (6 atoms, 192 k-points, light settings) to 25 min (12 atoms, 96 k-points, spin-polarised, light settings) on 4 vCPUs (AMD EPYC), summing to 64 min.", "VASP, r²SCAN single point (6 atoms, 686 k-points, spin-polarised): 71 s on 16 vCPUs (AMD EPYC).", "The learned potential PET-OMat, finite-difference Hessian to precondition DFT's relaxation, 4 runs (6 atoms): 8 to 9 s each on 4 vCPUs (AMD EPYC), summing to 34 s.", "VASP, r²SCAN relaxation, 2 runs (6 atoms, 300 k-points, 3 steps): 2.1 to 2.2 min each on 4 vCPUs (AMD EPYC).", "VASP, r²SCAN relaxation, 2 runs (6 atoms): 55 s (686 k-points, 2 steps) and 2.0 min (300 k-points, spin-polarised, 3 steps) on 16 vCPUs.", "VASP, r²SCAN single point with band energies (6 atoms, 686 k-points, bands at 297 k-points, spin-polarised): 2.8 min on 16 vCPUs (AMD EPYC).", "Together these used 6.4 vCPU-hours."]}}